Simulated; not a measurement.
{"formula": "Zr2Co2Al", "space_group": "P4/mbm", "property": "magnetic ground state among collinear orders", "method": {"name": "r²SCAN", "program": "dft", "known_error": "On metals of V to Ni other than oxides and halides in our tests, it told rightly whether a magnet has a net moment or is an antiferromagnet in 82 of 96, made strong magnets' net moments 14% too large on average, and gave moments to 13 of 22 that have no magnetic order. Its competing phases and elements may have used any of our builds. Put on one zero, their energies agreed within 0.13 meV per atom in nine of ten, but about one magnetic run in fifty ended in another state."}, "notes": ["The moments are spins alone, and a site's is that within a sphere whose radius is about 0.4 of its atom's shortest bond.", "r²SCAN puts the magnetic metals Cr, Fe and Co too low in energy beside many of their compounds, so one that has been made can seem unstable, most of all where that element is among its competing phases.", "Plain r²SCAN's moments in the antiferromagnetic metals that we tested were about right where the measured ones are large, but 1 to 2 μB too high where those are about 2 μB or less. Plain r²SCAN also gives moments, small or large, to many metals that have no magnetic order."], "caution": "Some of these results are doubtful; see the notes after them.", "structure": {"cell": {"a": 7.031, "c": 3.324}, "sites": [["Zr", "4g", 0.1792, 0.6792, 0], ["Co", "4h", 0.3808, 0.8808, 0.5], ["Al", "2b", 0, 0, 0.5]], "relaxed_in": "r²SCAN", "starting_structure": "a calculated one from the Alexandria database"}, "values": {"magnetic_order": "antiferromagnetic", "kind_of_order_is_decided_in_this_method": true, "net_moment_μB_per_formula_unit": 0.0, "site_moments_μB": {"Co": [1.27, -1.27]}, "list_of_orders": [{"order": "the ground state's order (spins opposed in none of the Co–Co pairs at 2.37 Å, none at 3.35 Å and all at 3.94 Å)", "energy_meV_per_magnetic_atom": -38}, {"order": "spins opposed in none of the Co–Co pairs at 2.37 Å, none at 3.35 Å and half at 3.94 Å", "energy_meV_per_magnetic_atom": -19.6}, {"order": "parallel spins", "energy_meV_per_magnetic_atom": 0}, {"order": "spins opposed in none of the Co–Co pairs at 2.37 Å, all at 3.35 Å and half at 3.94 Å", "energy_meV_per_magnetic_atom": 15.8}, {"order": "spins opposed in all of the Co–Co pairs at 2.37 Å, none at 3.35 Å and half at 3.94 Å", "energy_meV_per_magnetic_atom": 68}]}, "ground_state": {"method": "r²SCAN", "program": "dft", "energy_above_hull_meV_per_atom": 81}, "notes_on_the_results": {"notes": ["By their coarse meshes of k-points, the list's energies can be several meV off.", "Another structure of this formula, one from OQMD in space group Immm, lies 14 meV per atom below the crystal.", "Spins are parallel out to 3.32 Å, and opposed in all of the Co–Co pairs at 3.97 Å and in none at 4.08 Å. The spins form (100) layers 1.7 to 1.8 Å apart, two up and two down.", "This is the lowest state found from 12 collinear starts. The list's distances and energies, per Co, are from rougher runs with fewer k-points, on the structure relaxed from parallel spins. With the two compared states relaxed and with the full k-points, this state lies 38 meV per Co below parallel spins. The list leaves out further states, from +17.2 up."]}}